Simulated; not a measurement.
{"formula": "Li2BaSnS4", "space_group": "I-42m", "property": "refractive index and optical absorption", "method": {"name": "r²SCAN by independent particles, moved to HSE06's gap, without excitons, local fields, phonons or spin–orbit coupling", "program": "dft", "known_error": "In our tests on 54 crystals with direct gaps over 1.2 eV, it missed the refractive index measured below the gap by 3% on average, while Abbe numbers were about a quarter too high, and absorption near the edge was often only half the measured."}, "notes": ["The onsets share the error of HSE06's gap. In our tests on 150 semiconductors to which it gave 1 to 4 eV, HSE06 missed the measured gap by 0.3 eV on average, and was up to about 1 eV too narrow in ionic ones.", "Coordinates of k are in the reciprocal axes of the conventional cell.", "The remaining notes are on the crystal's structure and ground state.", "The gap in r²SCAN is typically 20 to 30% too narrow, by our tests."], "structure": {"cell": {"a": 6.8, "c": 8.296}, "sites": [["Li", "4d", 0, 0.5, 0.25], ["Ba", "2a", 0, 0, 0], ["Sn", "2b", 0, 0, 0.5], ["S", "8i", 0.2023, 0.2023, 0.3309]], "relaxed_in": "r²SCAN", "starting_structure": "a calculated one, made by putting other elements into a structure from the Materials Project or the Crystallography Open Database and relaxing it with the learned potential PET-OMat"}, "values": {"refractive_index_at_long_wavelengths": 2.15, "electronic_permittivity": 4.64, "refractive_index_at_589_nm": 2.24, "refractive_index_at_589_nm_by_polarisation": {"across c": 2.25, "along c": 2.23}, "birefringence_at_long_wavelengths": 0.014, "birefringence_at_589_nm": 0.02, "abbe_number": 18, "onset_of_direct_absorption_at_1_per_μm_eV": 4.09, "onset_above_band_gap_eV": 0.51, "onset_of_direct_absorption_at_10_per_μm_eV": 4.27, "direct_absorption_at_589_nm_per_μm": 0, "efficiency_of_an_ideal_solar_cell_0.5_μm_thick_by_direct_absorption_percent": 0.0}, "ground_state": {"method": "r²SCAN", "program": "dft", "energy_above_hull_meV_per_atom": 0, "magnetic_order": "none"}, "notes_on_the_results": {"notes": ["Every transition is moved up by 0.66 eV, which makes the least direct gap 3.58 eV, as in HSE06. That is also its band gap.", "The transition across r²SCAN's least direct gap, at the zone-boundary point k = (0, 0, 1), is forbidden or nearly so: its Kane energy 2|p|²/m is under 0.01 eV. The first transition at that point whose mean Kane energy is 1 eV or more lies 1.69 eV higher.", "Direct absorption that is under 1 per μm, but can still matter in a thick piece, begins at the least direct gap of 3.58 eV.", "The polarisations' onsets lie close together: their spread, from where one reaches 1 per μm to where all do, is 0.07 eV.", "Up to 11 eV, the mean ε₂, smoothed by 0.1 eV, has peaks of 5.4 at 4.5 eV and 9.5 at 6.4 eV."]}, "run_times": {"this_property": ["HSE06 single point with band energies (8 atoms, 75 k-points, bands at 6 k-points): 18 s on 16 vCPUs (Intel Xeon 6975P-C).", "r²SCAN single point with independent-particle optics (8 atoms, 5×5×5 k-mesh, 68 bands, k·p interpolation between the k-points): 45 s on 4 vCPUs (AMD EPYC).", "r²SCAN single point with independent-particle optics (8 atoms, 5×5×5 k-mesh, 1 k-point for the optics, 22 empty bands): 10 s on 4 vCPUs (Intel Xeon).", "Together these used 8.5 vCPU-minutes."]}}